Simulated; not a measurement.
{"formula": "Sr2AcBiO6", "space_group": "P2_1/c", "property": "band gap", "method": {"name": "HSE06, without phonons or spin–orbit coupling, but for the values that name the coupling", "program": "dft", "known_error": "In our tests on 150 semiconductors to which it gave 1 to 4 eV, HSE06 missed the measured gap by 0.3 eV on average, and was up to about 1 eV too narrow in ionic ones."}, "notes": ["HSE06's band edges were sought on its k-mesh, at points where the ground state's bands lie at or near their edges, and where its own levels pointed to a narrower gap. So a place that symmetry doesn't fix is usually taken from those bands, and is only rough.", "The change that spin–orbit coupling makes to the gap is from HSE06 made self-consistent with it.", "In our tests on 16 gaps under 4 eV, HSE06 with the coupling was 0.2 eV narrower than measured on average, and it can be 1 eV narrower in an ionic crystal.", "Coordinates of k are in the reciprocal axes of the conventional cell."], "structure": {"cell": {"a": 6.029, "b": 6.278, "c": 10.549, "beta": 124.57}, "sites": [["Sr", "4e", 0.239, 0.0497, 0.7542], ["Bi", "2a", 0, 0, 0], ["Ac", "2d", 0.5, 0, 0.5], ["O", "4e", 0.1045, 0.2218, 0.4291], ["O", "4e", 0.2315, 0.6814, 0.4475], ["O", "4e", 0.3429, 0.0581, 0.2273]], "relaxed_in": "r²SCAN", "starting_structure": "a calculated one from the Alexandria database"}, "values": {"band_gap_eV": 3.39, "gap_type": "indirect", "valence_top_at": "zone-boundary point k = (0.5, 0, 0)", "conduction_bottom_at": "Γ", "least_direct_gap_eV": 3.83, "least_direct_gap_at": "near k = (0, 0, 0.17)", "band_gap_with_spin_orbit_eV": 3.28, "least_direct_gap_with_spin_orbit_eV": 3.81}, "ground_state": {"method": "r²SCAN", "program": "dft", "energy_above_hull_meV_per_atom": 10, "band_gap_eV": 2.41, "band_gap_with_spin_orbit_eV": 2.34, "magnetic_order": "none"}, "run_times": {"this_property": ["HSE06 single point with band energies (20 atoms, 36 k-points, bands at 8 k-points): 37 s on 32 vCPUs (Intel Xeon).", "HSE06 single point with band energies (20 atoms, 12 k-points, bands at 2 k-points): 17 s on 16 vCPUs (Intel Xeon).", "HSE06+SOC single point with band energies (20 atoms, 12 k-points, bands at 2 k-points): 7.4 min on 32 vCPUs (Intel Xeon).", "Together these used 4.4 vCPU-hours."]}}